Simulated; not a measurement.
{"formula": "ScCuP2", "space_group": "P4/nmm", "property": "plasma frequency and Fermi velocity", "method": {"name": "r²SCAN", "program": "The DFT code and BoltzTraP2 26.3.1", "known_error": "In our tests on 28 metals, its plasma frequencies missed the measured ones by 13% in the median and were mostly too high, most of all in the magnets Fe and FeSn, at 1.7 and 2.6 times the measured."}, "notes": ["BoltzTraP2 interpolated the bands from 2717 irreducible k-points. The sums over the Fermi surface are at 300 K, without spin–orbit coupling. The plasma frequency is Drude's, unscreened. All electrons are taken to have one mean free path λ, which isn't calculated. Correlations that make electrons heavier are left out."], "structure": {"origin_choice": 2, "cell": {"a": 3.579, "c": 9.369}, "sites": [["Sc", "2c", 0.25, 0.25, 0.2732], ["Cu", "2a", 0.75, 0.25, 0], ["P", "2b", 0.75, 0.25, 0.5], ["P", "2c", 0.25, 0.25, 0.8332]], "relaxed_in": "r²SCAN", "starting_structure": "a calculated one from the Alexandria database"}, "values": {"plasma_frequency_eV": 5.15, "rms_fermi_velocity_1e5_m_per_s": 9.14, "resistivity_times_mean_free_path_1e-16_ohm_m2": 18.6, "lowest_plasma_frequency_eV": 1.55, "highest_plasma_frequency_eV": 6.22, "resistivity_times_mean_free_path_along_best_axis_1e-16_ohm_m2": 12.9, "resistivity_times_mean_free_path_along_worst_axis_1e-16_ohm_m2": 163}, "ground_state": {"method": "r²SCAN", "program": "dft", "energy_above_hull_meV_per_atom": 42, "magnetic_order": "none"}, "notes_on_the_results": {"notes": ["The plasma frequency is 6.22 eV in the ab plane and 1.55 along c, with a root mean square of 5.15. On their own k-mesh, these sums have 0.18 states per eV and atom at the Fermi level.", "The resistivity times λ is 12.9 × 10⁻¹⁶ Ω m² in the ab plane and 163 along c, with a harmonic mean of 18.6."]}, "run_times": {"this_property": ["r²SCAN single point with band energies, 2 runs (8 atoms, 384 k-points): 14 s (bands at 72 k-points) and 16 s (bands at 165 k-points) on 4 vCPUs (AMD EPYC).", "r²SCAN single point with band energies, 8 runs (8 atoms, 384 k-points): from 7 s (bands at 320 k-points) to 15 s (bands at 1,358 k-points) on 16 vCPUs (AMD EPYC), summing to 82 s.", "BoltzTraP2, band interpolation and Boltzmann transport, 5 runs (8 atoms, 4 bands): from 6 s (72 irreducible k-points) to 81 s (2,717 irreducible k-points) on 4 vCPUs (AMD EPYC), summing to 2.0 min.", "Together these used 32 vCPU-minutes."]}}